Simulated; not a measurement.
{"formula": "TaVRuGa", "space_group": "F-43m", "property": "orbital make-up of the electronic states", "method": {"name": "r²SCAN, with Löwdin's projections of the states", "program": "our DFT code", "known_error": "In our tests on 61 crystals, our DFT code and VASP agreed within 0.05 eV on a centre and 1 point on a share nine times in ten, but another choice of orbitals often changes a share by 10 to 60% of itself, and typically moves a centre by 0.1 eV, or by 0.3 for an early metal's d and 0.7 for a metal's p."}, "notes": ["Our DFT code projects the states on free atoms' orbitals, made orthogonal by Löwdin's method, and our own script averages over energy, so counts and shares are approximate.", "A shell's centre is the mean energy of the middle 80% of its filled states, over all its element's atoms, and its marks are the means around their 10% and 90% points. Its count includes its share of the bonds, so a formally empty shell has one too.", "Energies are from the Fermi level, and states are counted down to −12 eV, or −17 for Ta 5d, V 3d, Ga 4s and Ga 4p. A shell may have gaps between its marks, so its centre is a mean and needn't be a level. Weight in a distant band can pull a mark far out, and the centre too.", "Densities of states are of both spins, and are converged to about 5%, except beside narrow peaks and in dips. Those at the Fermi level are averaged over about 0.1 eV, so beside a steep edge they take in its tail.", "The rest of the states lies in shells that aren't named, such as most elements' outer s, or in no orbital, as between the atoms. Most metals' empty p shells aren't projected on, so their neighbours' counts and shares take in part of that weight.", "These states are calculated without spin–orbit coupling, which would split Ta 5d.", "The remaining notes are on the crystal's structure and ground state.", "r²SCAN can give a metal moments that are too large, or that the real one lacks, and can choose the wrong order."], "structure": {"cell": {"a": 6.203}, "sites": [["Ta", "4a", 0, 0, 0], ["V", "4c", 0.25, 0.25, 0.25], ["Ru", "4d", 0.75, 0.75, 0.75], ["Ga", "4b", 0.5, 0.5, 0.5]], "relaxed_in": "r²SCAN", "starting_structure": "a calculated one from the Alexandria database"}, "values": {"filled_shells": {"Ta 5d": {"electrons_per_atom": 3.9, "centre_eV": -3.04, "lower_mark_eV": -5.6, "upper_mark_eV": -1.5}, "V 3d": {"electrons_per_atom": 3.9, "centre_eV": -2.08, "lower_mark_eV": -4.4, "upper_mark_eV": -0.8}, "Ru 4d": {"electrons_per_atom": 7.3, "centre_eV": -3.07, "lower_mark_eV": -4.9, "upper_mark_eV": -1.4}, "Ga 4s": {"electrons_per_atom": 1.1, "centre_eV": -7.85, "lower_mark_eV": -9.1, "upper_mark_eV": -3.5}, "Ga 4p": {"electrons_per_atom": 2.5, "centre_eV": -3.71, "lower_mark_eV": -5.9, "upper_mark_eV": -1.4}}, "states_at_the_fermi_level_per_eV_per_atom": 0.11, "mean_states_per_eV_per_atom_in_ranges_from_the_fermi_level": {"−1.5 to 0 eV": 0.61, "−0.3 to 0 eV": 0.062, "0 to 0.3 eV": 0.19, "0 to 1.5 eV": 0.72}, "shares_at_the_fermi_level_percent": {"V 3d": 39, "Ta 5d": 35, "Ru 4d": 12, "Ga 4p": 5, "Ga 4s": 2, "the rest": 7}, "states_at_the_fermi_level_per_eV_per_atom_of_its_element": {"Ta 5d": 0.15, "V 3d": 0.16, "Ru 4d": 0.051, "Ga 4s": 0.01, "Ga 4p": 0.021}}, "ground_state": {"method": "r²SCAN", "program": "our DFT code", "energy_above_hull_meV_per_atom": 11, "magnetic_order": "ferromagnetic"}, "notes_on_the_results": {"notes": ["Within 1.5 eV of the Fermi level the density of states, per eV and atom and averaged over about 0.1 eV, is highest (1.93) at −1.40 eV. It stays above half of that from −1.58 to −1.18 eV, which reaches beyond those 1.5 eV. Within 1.5 eV of the Fermi level it is lowest (0.056) at −0.15 eV."]}, "run_times": {"this_property": ["Our DFT code, r²SCAN single point with density of states (4 atoms, 10×10×10 k-mesh, 18×18×18 k-mesh for the density of states, spin-polarised): 1.8 min on 4 vCPUs (Intel Xeon)."]}}